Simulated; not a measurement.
{"formula": "Sr4CoTaO8", "space_group": "Cmmm", "property": "lattice thermal conductivity", "of": {"temperature_K": 600}, "method": {"name": "the phonons' Boltzmann equation with three-phonon, four-phonon and isotope scattering, and wave-like tunnelling between branches, on forces from r²SCAN+U", "program": "The DFT code, phono3py 4.13 and FourPhonon 1.3, with our own scripts for the force constants", "known_error": "In our test of r²SCAN near 300 K on 7 crystals with such strongly damped phonons, it was typically a factor of 1.4 from the measured value, and mostly too low."}, "notes": ["The crystal is taken as perfectly ordered, and any mixing of its elements on one kind of site, as in a solid solution, would usually lower the conductivity, and greatly if their masses differ widely.", "The conductivity is a mean over directions, for the perfect lattice as it is at 0 K, whether or not that survives to this temperature.", "The force constants were fitted to the forces in 100 randomly displaced supercells, with Born charges found by perturbation theory with r²SCAN+U.", "The strongest bonds set the cubic forces' share, which says little of a loosely held atom.", "The carriers' medians are weighted by the heat that each mode carries, and that of the free path needn't be the product of the other two. These medians follow whichever modes still carry the heat, so more scattering can raise them.", "Branches are counted from the lowest at each wavevector.", "The phonons' mesh has 486 wavevectors, and a listed mode's share of the heat is that of all its equivalent wavevectors together. The modes nearest Γ also stand for the longer waves that the mesh misses, so their shares, and those of the lowest frequencies, depend on the mesh.", "Tunnelling between branches is in the conductivity, and is left out of the shares of the heat and of the medians.", "An element's sites are numbered in the order in which the structure lists them.", "Wavevectors q are in the reciprocal axes of the conventional cell. After ≡ comes the shortest equivalent one.", "The values leave out spin–orbit coupling.", "The remaining notes are on the crystal's structure and ground state.", "In a compound of low-spin Fe, Co or Ni without moments, the gap in r²SCAN+U can be too wide as well as too narrow."], "caution": "Some of these results are doubtful; see the notes after them.", "values": {"conductivity_W_per_m_K": 3.3, "conductivity_by_axis_W_per_m_K": {"a": 3.6, "b": 2.8, "c": 3.5}, "isotopically_pure_conductivity_W_per_m_K": 3.3, "conductivity_in_100_nm_grains_W_per_m_K": 2.7, "conductivity_by_axis_within_one_100_nm_grain_W_per_m_K": {"a": 2.9, "b": 2.3, "c": 2.8}, "frequency_below_which_heat_is_carried_in_100_nm_grains_cm-1": {"50%": 79, "90%": 396}, "percent_of_heat_by_the_lowest_three_branches_in_100_nm_grains": 58, "lattice_thermal_diffusivity_mm2_per_s": 1.1, "isochoric_heat_capacity_MJ_per_m3_K": 2.9, "heat_carriers": {"median_free_path_nm": 20, "median_speed_km_per_s": 3.2, "median_lifetime_ps": 6.5, "percent_of_heat_capacity_that_carries_half_the_heat": 0.57}, "frequency_below_which_heat_is_carried_cm-1": {"50%": 66, "90%": 349}, "percent_of_heat_by_frequency_cm-1": {"0 to 50": 32, "50 to 100": 36, "100 to 150": 8, "150 to 200": 7, "200 to 250": 3, "250 to 300": 2, "300 to 350": 2, "350 to 400": 2, "400 to 450": 2, "450 to 500": 1, "over 500": 5}, "percent_of_heat_by_branch": {"1": 23, "2": 23, "3": 21, "4": 1, "5": 1, "6": 1, "7 to 42": 29}, "modes_that_carry_the_most_heat": [{"branch": 3, "at": "q = (1/9, 1/3, 1/9)", "equivalent_wavevectors": 8, "frequency_cm-1": 79, "speed_km_per_s": 5.6, "lifetime_ps": 7.2, "percent_of_heat": 4.3}, {"branch": 3, "at": "q = (1/9, 0, 1/9)", "equivalent_wavevectors": 4, "frequency_cm-1": 62, "speed_km_per_s": 6.1, "lifetime_ps": 8.3, "percent_of_heat": 3.0}, {"branch": 2, "at": "q = (0, 0, 1/9)", "equivalent_wavevectors": 2, "frequency_cm-1": 28, "speed_km_per_s": 3.9, "lifetime_ps": 34, "percent_of_heat": 2.7}, {"branch": 2, "at": "q = (1/9, 0, 0)", "equivalent_wavevectors": 2, "frequency_cm-1": 28, "speed_km_per_s": 3.9, "lifetime_ps": 32, "percent_of_heat": 2.6}, {"branch": 3, "at": "q = (1/9, 1/3, 0)", "equivalent_wavevectors": 4, "frequency_cm-1": 66, "speed_km_per_s": 5.6, "lifetime_ps": 7.3, "percent_of_heat": 2.5}, {"branch": 3, "at": "q = (0, 1/3, 1/9)", "equivalent_wavevectors": 4, "frequency_cm-1": 66, "speed_km_per_s": 5.6, "lifetime_ps": 7.1, "percent_of_heat": 2.5}, {"branch": 1, "at": "q = (0, 1/3, 0)", "equivalent_wavevectors": 2, "frequency_cm-1": 28, "speed_km_per_s": 3.1, "lifetime_ps": 35, "percent_of_heat": 2.4}, {"branch": 1, "at": "q = (1/9, 0, 0)", "equivalent_wavevectors": 2, "frequency_cm-1": 22, "speed_km_per_s": 3.2, "lifetime_ps": 43, "percent_of_heat": 2.4}], "heat_capacity_weighted_anharmonic_linewidth_percent_of_frequency": 4.2, "cubic_forces_at_classical_thermal_displacements_percent_of_harmonic": 20, "four_phonon_percent_of_heat_carrying_phonons_scattering": 14, "tunnelling_percent_of_conductivity": 16}, "structure": {"cell": {"a": 5.462, "b": 12.661, "c": 5.445}, "sites": [["Sr", "4i", 0, 0.3514, 0], ["Sr", "4j", 0, 0.1443, 0.5], ["Co", "2a", 0, 0, 0], ["Ta", "2c", 0.5, 0, 0.5], ["O", "4i", 0, 0.1575, 0], ["O", "4j", 0, 0.3403, 0.5], ["O", "8o", 0.2468, 0, 0.247]], "relaxed_in": "r²SCAN+U (U = 2.3 eV on Co)", "starting_structure": "a calculated one, made by putting other elements into a structure from the Materials Project or the Crystallography Open Database and relaxing it with the learned potential PET-OMat"}, "ground_state": {"method": "r²SCAN+U", "program": "dft", "energy_above_hull_meV_per_atom": 0, "magnetic_order": "none"}, "notes_on_the_results": {"notes": ["The conductivity would be 16% higher without four-phonon scattering, and 1% lower in the relaxation-time approximation.", "Our own correction for the longest sound waves, which phono3py's mesh samples poorly, gives 13% of the conductivity.", "The grains' walls are taken to scatter every phonon. The conductivity in grains includes 0.54 W/(m K) of tunnelling, which was calculated again with the walls' scattering added to the modes' widths. The values by axis within one grain include tunnelling.", "Tunnelling isn't calculated again for the mean values without four-phonon scattering and with one isotope of each element, but is held at 0.54 W/(m K).", "By the fitted force constants, the lowest optical mode at Γ is 104 cm⁻¹, moving the atoms mostly along a, with 82% of its kinetic energy on Sr (72% on Sr1) and 17% on Ta; and the lowest mode of the waves that double the cell, at the zone-boundary point q = (1, 0, 0) ≡ (0, 1, 0), is 65 cm⁻¹, moving the atoms mostly along a, with 39% of its kinetic energy on Sr (26% on Sr2 and 13% on Sr1), 35% on Ta and 17% on O (11% on O3). A mode can be low because its atoms are heavy, so these shares needn't show which atom is held most loosely.", "At 600 K its phonons are strongly damped. Heat then also shifts their frequencies, which is left out, and can change the value by a third or more.", "A separate calculation of its harmonic spectrum, by frozen waves, found no imaginary mode at its own wavevectors."]}, "run_times": {"this_property": ["Drawing of randomly displaced supercells: 1 s on 4 vCPUs (AMD EPYC).", "r²SCAN+U single point, 58 runs: from 6 s (70 atoms, 4 k-points) to 16 s (70 atoms, 2×2×2 k-mesh) on 16 vCPUs (AMD EPYC), summing to 11 min.", "r²SCAN+U single point, 46 runs: from 15 s (42 atoms, 4 k-points) to 33 s (56 atoms, 6 k-points) on 4 vCPUs (AMD EPYC), summing to 17 min.", "r²SCAN+U DFPT permittivity and Born charges with their ground state (14 atoms, 96 k-points, further k-points of its own for the field's response): 27 s on 16 vCPUs (AMD EPYC).", "phono3py and FourPhonon, phonon Boltzmann transport with three-phonon scattering and randomly sampled four-phonon processes, after a fit of force constants to given forces (14 atoms, 486 three-phonon q-points): 3.7 min on 16 vCPUs (Intel Xeon).", "Together these used 5.1 vCPU-hours."]}}